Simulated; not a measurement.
{"formula": "Hf2CoIrAs2", "space_group": "Pm", "property": "Mössbauer parameters", "of": {"nucleus": "193Ir"}, "method": {"name": "r²SCAN", "program": "dft", "known_error": "These runs use's own PAW data, which differ from the ground state's."}, "notes": ["Spin–orbit coupling is left out, which can move the gradients at and beside Hf and Ir. In our tests it moved some heavy elements' by next to nothing, and Bi's in Bi₂Se₃ by over half.", "The remaining notes are on the crystal's structure and ground state.", "r²SCAN puts the magnetic metals Cr, Fe and Co too low in energy beside many of their compounds, so one that has been made can seem unstable, most of all where that element is among its competing phases."], "values": {"sites": {"Ir1": {"isomer_shift_mm_per_s": 0.49, "quadrupole_splitting_mm_per_s": 1.06, "Vzz_1e21_V_per_m2": 6.65, "asymmetry": 0.49, "Vzz_axis": "along its bonds to As and Hf"}, "Ir2": {"isomer_shift_mm_per_s": 0.46, "quadrupole_splitting_mm_per_s": -0.13, "Vzz_1e21_V_per_m2": -0.81, "asymmetry": 0.68, "Vzz_axis": "at 21° to its shortest bond (to As)"}, "Ir3": {"isomer_shift_mm_per_s": 0.45, "quadrupole_splitting_mm_per_s": -0.15, "Vzz_1e21_V_per_m2": -0.94, "asymmetry": 0.63, "Vzz_axis": "at 27° to its shortest bond (to As)"}, "Ir4": {"isomer_shift_mm_per_s": 0.45, "quadrupole_splitting_mm_per_s": 1.06, "Vzz_1e21_V_per_m2": 6.75, "asymmetry": 0.35, "Vzz_axis": "along its bonds to As and Hf"}}, "mean_isomer_shift_mm_per_s": 0.46}, "structure": {"cell": {"a": 7.292, "b": 4.192, "c": 13.926, "beta": 99.71}, "sites": [["Hf", "1a", 0, 0, 0], ["Hf", "1a", 0.2391, 0, 0.7502], ["Hf", "1a", 0.4879, 0, 0.5032], ["Hf", "1a", 0.7456, 0, 0.2417], ["Hf", "1b", 0.0082, 0.5, 0.5055], ["Hf", "1b", 0.2441, 0.5, 0.2411], ["Hf", "1b", 0.5025, 0.5, 0.0054], ["Hf", "1b", 0.7632, 0.5, 0.7581], ["Co", "1a", 0.1844, 0, 0.5662], ["Co", "1a", 0.6881, 0, 0.0602], ["Co", "1a", 0.9401, 0, 0.8173], ["Co", "1b", 0.1851, 0.5, 0.0591], ["Ir", "1a", 0.4334, 0, 0.3102], ["Ir", "1b", 0.4379, 0.5, 0.8155], ["Ir", "1b", 0.6874, 0.5, 0.567], ["Ir", "1b", 0.9355, 0.5, 0.3119], ["As", "1a", 0.1236, 0, 0.3817], ["As", "1a", 0.3703, 0, 0.1172], ["As", "1a", 0.6363, 0, 0.8803], ["As", "1a", 0.8835, 0, 0.6319], ["As", "1b", 0.1197, 0.5, 0.8795], ["As", "1b", 0.3646, 0.5, 0.626], ["As", "1b", 0.6229, 0.5, 0.3765], ["As", "1b", 0.873, 0.5, 0.1177]], "relaxed_in": "r²SCAN", "starting_structure": "a calculated one from the Open Quantum Materials Database"}, "ground_state": {"method": "r²SCAN", "program": "dft", "energy_above_hull_meV_per_atom": 26, "magnetic_order": "none"}, "notes_on_the_results": {"notes": ["The parameters are for atoms at rest. Velocities are for the γ ray of 73 keV. The splitting has the sign of eQVzz, for the ground level's tabulated quadrupole moment Q of +751 mb (Stone, IAEA, INDC(NDS)-0833, 2021). A site's number counts its element's sites in the structure's order.", "By Löwdin's projections in the DFT code, Ir1's d orbitals hold 8.09 electrons, and dxy + dx²−y² − (dxz + dyz)/2 − dz² is +0.02, with z along the axis of Vzz; Ir3's d orbitals hold 8.10 electrons, and dxy + dx²−y² − (dxz + dyz)/2 − dz² is +0.02, with z along the axis of Vzz; Ir4's d orbitals hold 8.10 electrons, and dxy + dx²−y² − (dxz + dyz)/2 − dz² is +0.03, with z along the axis of Vzz. These counts move charge from anions to cations, so they compare only between sites with like neighbours, and to about 0.03 electron. A positive imbalance makes Vzz more positive, but uneven p orbitals, which aren't counted, often outweigh it.", "The isomer shift is against Ir metal, from the density at the nucleus by a straight line that is fitted to the measured shifts of 7 sites. So few sites make the known error itself unsure, and five of them are complex ions, which we calculated in salts of our own choice.", "The remaining notes are on the crystal's structure and ground state.", "At its size, the gap in r²SCAN is typically 20 to 40% too narrow, by our tests, and can be under half the real one."]}, "run_times": {"this_property": ["r²SCAN single point with electric field gradients (24 atoms, 100 k-points): 5.4 min on 4 vCPUs (Intel Xeon).", "r²SCAN single point (24 atoms, 100 k-points): 2.9 min on 16 vCPUs (Intel Xeon).", "Together these used 68 vCPU-minutes."]}}